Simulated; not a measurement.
{"material": "amorphous SiO₂/largely crystalline HfO₂ with an oxide layer of Gd", "family": "dipole layers between amorphous silica and largely crystalline hafnia", "design": {"dopant": "Gd", "codopant": null, "share": 50}, "added_cations_1e14_per_cm2": {"Gd": 7.26}, "method": "Learned potentials made this structure. NEP89 quenched the two films, and PET-MAD relaxed them, and then, with every mass set to 25 u, melted the middle of the stack at 5000 K, held it at 3200 K for 4.5 ps, cooled it to 1400 K in 9 ps and then to 100 K, and relaxed it. r²SCAN in VASP at 420 eV (PAW, Γ point, dipole correction) then relaxed it for up to 12 steps, towards 0.12 eV/Å. Atoms tagged 0 stayed where the potentials put them, and those tagged 2 moved as one body. A threshold shift is the vacuum step of a blank, which is the same stack with a layer of HfO₂, less this stack's. The learned potential is poor for open 4f shells, so it melted Y in place of Gd, and only the DFT relaxation tells the two apart. There Gd is trivalent, with its 4f electrons held in the core, so their levels are left out of the gap. Our DFT code has no PAW file of Eu, Gd or Yb with 4f in the core, so VASP calculated these cells. The undoped ones are our DFT code's.", "check_against_measurements": "This method missed its check: for six elements, differences between mean shifts were 0.32 V off, where 0.25 was allowed and predicting no change gives 0.44. That supports a large change's direction, and not its size. The other quantities are unchecked. Measured with Gd alone, in other stacks: about −0.35 V from a cap of unknown dose, though +0.11 V without the gate's silicon overlayer (Caraveo-Frescas et al., Applied Physics Letters, 2012).", "limits": "There is no silicon channel, gate metal or fixed charge, and the layer was put at the interface by hand. The potentials have no explicit long-range electrostatics. PET-MAD's energies favour large dipoles more than r²SCAN's do, so it probably exaggerates differences between layers. The slab's free faces can set its gap. The melt's height is fixed by an assumed volume for each oxide, which the added thickness mostly repeats.", "note": "This is one small glass. Its step scatters from glass to glass by 0.6 to 1.2 V, depending on the layer, so only the mean of many is a prediction. A state's shares are of its weight inside VASP's PAW spheres, and another division would give other shares.", "zero_of_the_shifts": "The blank only adds HfO₂ to HfO₂, which should shift nothing, yet its vacuum step lies 0.26 ± 0.05 V from that of the stack with no layer, for an unknown cause. So the zero of these shifts is unsure by about that much, and those from the blank were mostly more negative than the measured ones.", "threshold_shift_of_all_cells_V": {"mean": -0.396, "standard_error": 0.07, "cells": 127, "mean_from_the_stack_with_no_layer": -0.132}, "r2SCAN": {"vacuum_step_hafnia_less_silica_eV": 0.013, "slab_gap_eV": 4.134, "highest_filled_state_shares": {"Si": 0.0, "O": 0.92, "Hf": 0.04, "Gd": 0.04}, "lowest_empty_state_shares": {"Si": 0.3, "O": 0.57, "Hf": 0.01, "Gd": 0.12}, "threshold_shift_V": -2.034, "largest_force_left_eV_per_angstrom": 0.203, "dopants": {"Gd": {"effective_coordination_number": 5.1, "oxygen_bond_angstrom": 2.294, "share_of_its_oxygens_on_Si": 0.46, "share_of_its_oxygens_on_Hf": 0.54}}, "Si_O_Si_bridges": 40, "oxygens_on_one_Si": 15, "O_O_bonds": 0}, "structure_from_the_learned_potentials": {"cell_angstrom": [10.5, 10.5, 29.0], "elements": "Si O O Si O O Si O O O O O O O O O O O Si Si O Si O O O O Si Si O O Si O O Si Si O Si O Si Si O O O O Si Si O O O O O O O Si Si O O O Si Si Si O O Si O O O Si O O O Si O Hf Hf O Hf O O O Hf O O Hf O O O O O O Hf Hf Hf O O O O Hf O Hf Hf O O Hf Hf O O Hf O Hf Hf O Hf O Hf O Hf O O O O O Hf O O Hf O O O Hf O O O O O O O O O O O Hf O Hf O Gd O O Gd O O Gd O Gd O Gd O Gd O Gd O O Gd O", "tags": "11011001011100100110111101100100010001010000011110010010001101101000101011122212211221222112121122221112122112222112111122112212112121122122111211111111111111111111", "positions_angstrom": [[5.265, 9.236, 10.956], [3.389, 6.674, 9.766], [6.627, 9.704, 5.355], [8.832, 0.498, 10.389], [8.986, 6.028, 11.863], [6.718, 4.893, 7.549], [4.509, 2.993, 8.262], [5.866, 2.994, 9.181], [7.6, 8.615, 7.646], [0.459, 1.447, 13.128], [4.154, 5.348, 12.003], [6.531, 8.549, 10.122], [5.556, 5.339, 5.211], [1.045, 4.351, 5.872], [4.209, 9.73, 9.799], [8.348, 3.036, 8.212], [1.243, 9.675, 5.486], [7.73, 4.874, 9.955], [1.416, 8.762, 11.91], [0.204, 8.68, 6.262], [4.895, 7.789, 11.69], [1.734, 9.77, 16.216], [0.165, 8.569, 12.882], [1.036, 8.51, 10.33], [4.457, 6.346, 7.331], [8.663, 0.368, 11.917], [3.66, 6.719, 11.365], [7.862, 9.688, 6.432], [9.864, 2.401, 6.175], [10.262, 4.186, 10.281], [4.021, 10.445, 8.371], [7.293, 3.114, 5.764], [2.915, 6.08, 5.238], [0.444, 2.785, 9.769], [3.371, 5.82, 8.394], [4.822, 3.277, 6.682], [7.117, 3.914, 8.792], [7.463, 0.376, 9.464], [1.555, 5.878, 6.128], [9.234, 5.461, 10.392], [3.652, 4.265, 8.811], [3.831, 10.454, 5.251], [1.917, 5.953, 7.709], [3.85, 1.557, 8.461], [6.113, 4.17, 6.21], [1.767, 1.392, 12.239], [9.758, 6.712, 9.38], [7.835, 10.246, 15.096], [5.483, 10.372, 12.017], [1.891, 1.73, 6.104], [5.171, 9.845, 7.39], [1.59, 2.27, 10.807], [8.015, 0.734, 6.92], [0.844, 2.901, 6.608], [6.996, 8.809, 15.044], [9.223, 9.119, 5.754], [2.683, 10.059, 7.536], [0.941, 3.118, 8.222], [10.379, 8.224, 9.292], [7.532, 9.273, 9.136], [2.395, 0.167, 6.049], [2.497, 7.542, 12.178], [10.246, 5.86, 18.129], [8.362, 2.306, 6.741], [2.092, 10.262, 11.944], [4.749, 7.971, 5.332], [0.517, 7.113, 5.87], [4.431, 6.442, 5.717], [9.113, 9.254, 9.768], [0.293, 8.938, 7.869], [9.898, 1.501, 9.741], [5.069, 9.499, 5.791], [9.562, 9.112, 18.193], [6.462, 2.143, 19.641], [3.765, 7.464, 14.743], [3.745, 9.145, 21.969], [4.862, 7.397, 22.258], [6.227, 0.394, 23.73], [10.245, 7.396, 20.204], [3.743, 5.65, 21.97], [4.86, 0.396, 22.255], [7.462, 7.467, 19.283], [2.124, 0.158, 19.455], [7.526, 9.139, 23.359], [3.745, 2.148, 21.968], [0.206, 3.903, 20.103], [8.995, 5.643, 21.97], [6.271, 2.14, 21.772], [8.67, 0.39, 23.781], [5.092, 7.428, 20.171], [8.735, 7.367, 17.535], [2.277, 9.144, 23.363], [0.956, 5.81, 19.731], [3.421, 3.898, 23.782], [2.358, 8.969, 14.926], [5.072, 0.457, 20.166], [8.67, 3.888, 23.78], [4.86, 3.898, 22.256], [8.674, 7.392, 23.787], [7.522, 2.139, 23.356], [3.744, 0.63, 18.411], [5.114, 5.703, 18.254], [2.909, 0.372, 16.611], [2.274, 2.146, 23.358], [3.795, 7.356, 18.566], [0.978, 3.896, 23.732], [8.996, 9.139, 21.969], [0.708, 9.104, 19.47], [7.72, 5.008, 14.136], [10.114, 7.391, 22.261], [10.11, 3.891, 22.256], [1.025, 9.134, 21.778], [7.525, 5.64, 23.359], [10.19, 2.19, 18.018], [6.311, 9.17, 19.63], [3.426, 7.398, 23.789], [0.892, 1.981, 19.619], [7.682, 3.734, 19.441], [5.182, 2.153, 18.063], [7.212, 8.201, 16.541], [6.273, 9.138, 21.774], [6.233, 7.392, 23.732], [3.964, 3.95, 18.149], [1.624, 8.722, 17.514], [6.228, 3.894, 23.73], [2.274, 5.646, 23.362], [7.995, 2.71, 16.544], [1.021, 2.14, 21.774], [5.129, 3.874, 20.072], [9.289, 3.97, 17.389], [6.272, 5.641, 21.774], [2.21, 7.538, 19.749], [1.022, 5.64, 21.776], [2.668, 2.511, 18.776], [3.547, 7.123, 16.591], [3.42, 0.397, 23.78], [8.994, 2.139, 21.966], [4.096, 3.987, 16.21], [0.983, 7.391, 23.737], [0.979, 0.396, 23.731], [4.723, 9.208, 18.322], [6.644, 5.531, 19.501], [2.45, 5.38, 18.37], [10.11, 0.39, 22.256], [5.148, 5.946, 14.389], [8.88, 0.534, 17.167], [7.356, 0.372, 18.949], [10.291, 4.629, 15.796], [3.642, 4.159, 13.953], [10.247, 0.367, 20.167], [7.735, 5.423, 17.49], [6.45, 4.074, 15.635], [5.377, 9.036, 14.72], [6.578, 6.185, 12.774], [7.64, 7.814, 13.884], [9.725, 10.327, 13.78], [0.267, 10.438, 15.885], [1.302, 6.257, 16.442], [5.437, 2.755, 14.198], [9.511, 6.17, 14.092], [3.071, 1.992, 13.027], [9.914, 7.332, 15.87], [4.783, 0.76, 13.83], [2.339, 5.96, 14.51]]}, "structure_after_r2SCAN": {"cell_angstrom": [10.5, 10.5, 29.0], "elements": "Si O O Si O O Si O O O O O O O O O O O Si Si O Si O O O O Si Si O O Si O O Si Si O Si O Si Si O O O O Si Si O O O O O O O Si Si O O O Si Si Si O O Si O O O Si O O O Si O Hf Hf O Hf O O O Hf O O Hf O O O O O O Hf Hf Hf O O O O Hf O Hf Hf O O Hf Hf O O Hf O Hf Hf O Hf O Hf O Hf O O O O O Hf O O Hf O O O Hf O O O O O O O O O O O Hf O Hf O Gd O O Gd O O Gd O Gd O Gd O Gd O Gd O O Gd O", "tags": "11011001011100100110111101100100010001010000011110010010001101101000101011122212211221222112121122221112122112222112111122112212112121122122111211111111111111111111", "positions_angstrom": [[5.249, 9.299, 10.983], [3.414, 6.752, 9.703], [6.627, 9.704, 5.355], [8.822, 0.513, 10.365], [9.05, 6.132, 11.742], [6.718, 4.893, 7.549], [4.509, 2.993, 8.262], [5.868, 2.996, 9.176], [7.6, 8.615, 7.646], [0.354, 1.543, 12.958], [4.114, 5.356, 11.854], [6.522, 8.584, 10.154], [5.556, 5.339, 5.211], [1.045, 4.351, 5.872], [4.204, 9.729, 9.791], [8.348, 3.036, 8.212], [1.243, 9.675, 5.486], [7.736, 4.886, 9.938], [1.415, 8.787, 11.842], [0.204, 8.68, 6.262], [4.894, 7.837, 11.698], [1.966, 10.082, 15.937], [0.173, 8.515, 12.804], [1.036, 8.464, 10.28], [4.457, 6.346, 7.331], [8.6, 0.374, 11.88], [3.675, 6.767, 11.3], [7.862, 9.688, 6.432], [9.864, 2.401, 6.175], [10.264, 4.2, 10.243], [4.021, 10.445, 8.371], [7.293, 3.114, 5.764], [2.915, 6.08, 5.238], [0.445, 2.794, 9.754], [3.371, 5.82, 8.394], [4.822, 3.277, 6.682], [7.117, 3.914, 8.792], [7.47, 0.376, 9.418], [1.555, 5.878, 6.128], [9.252, 5.48, 10.312], [3.652, 4.265, 8.811], [3.831, 10.454, 5.251], [1.917, 5.953, 7.709], [3.85, 1.557, 8.461], [6.113, 4.17, 6.21], [1.727, 1.445, 12.179], [9.745, 6.696, 9.256], [7.888, 10.464, 15.004], [5.407, 10.446, 12.032], [1.891, 1.73, 6.104], [5.171, 9.845, 7.39], [1.63, 2.308, 10.737], [8.015, 0.734, 6.92], [0.844, 2.901, 6.608], [7.081, 9.011, 14.941], [9.223, 9.119, 5.754], [2.683, 10.059, 7.536], [0.941, 3.118, 8.222], [10.362, 8.206, 9.266], [7.529, 9.264, 9.144], [2.395, 0.167, 6.049], [2.54, 7.628, 12.099], [10.356, 6.186, 17.916], [8.362, 2.306, 6.741], [1.997, 10.315, 11.845], [4.749, 7.971, 5.332], [0.517, 7.113, 5.87], [4.431, 6.442, 5.717], [9.109, 9.231, 9.765], [0.293, 8.938, 7.869], [9.9, 1.507, 9.725], [5.069, 9.499, 5.791], [9.748, 9.428, 17.96], [6.604, 2.492, 19.365], [3.882, 7.648, 14.464], [3.882, 9.502, 21.671], [4.999, 7.754, 21.96], [6.364, 0.751, 23.432], [10.393, 7.754, 19.923], [3.88, 6.007, 21.671], [4.997, 0.753, 21.957], [7.603, 7.817, 19.102], [2.271, 0.506, 19.116], [7.663, 9.496, 23.06], [3.882, 2.505, 21.669], [0.335, 4.25, 19.808], [9.132, 6.0, 21.672], [6.408, 2.497, 21.474], [8.807, 0.747, 23.482], [5.21, 7.791, 19.88], [8.892, 7.677, 17.388], [2.414, 9.501, 23.064], [1.092, 6.166, 19.481], [3.558, 4.254, 23.484], [2.556, 9.277, 14.621], [5.184, 0.823, 19.864], [8.807, 4.245, 23.481], [4.996, 4.255, 21.957], [8.812, 7.748, 23.488], [7.659, 2.496, 23.058], [3.913, 0.988, 18.136], [5.238, 6.05, 17.996], [3.202, 0.682, 16.242], [2.411, 2.503, 23.06], [3.929, 7.726, 18.273], [1.115, 4.253, 23.433], [9.133, 9.496, 21.671], [0.88, 9.454, 19.204], [7.81, 5.218, 14.046], [10.251, 7.748, 21.963], [10.247, 4.248, 21.958], [1.162, 9.492, 21.48], [7.662, 5.997, 23.06], [10.375, 2.544, 17.765], [6.441, 9.503, 19.359], [3.563, 7.755, 23.49], [1.055, 2.325, 19.359], [7.82, 4.072, 19.226], [5.332, 2.522, 17.78], [7.305, 8.421, 16.434], [6.41, 9.494, 21.476], [6.37, 7.748, 23.434], [4.074, 4.304, 17.958], [1.866, 9.061, 17.252], [6.365, 4.251, 23.432], [2.411, 6.003, 23.063], [8.092, 3.028, 16.469], [1.158, 2.497, 21.476], [5.27, 4.215, 19.801], [9.394, 4.297, 17.273], [6.409, 5.998, 21.475], [2.348, 7.883, 19.46], [1.16, 5.997, 21.478], [2.826, 2.832, 18.526], [3.669, 7.402, 16.319], [3.557, 0.754, 23.482], [9.131, 2.496, 21.668], [4.105, 4.313, 16.035], [1.12, 7.748, 23.439], [1.116, 0.753, 23.433], [4.864, 9.563, 18.04], [6.766, 5.89, 19.243], [2.581, 5.703, 18.171], [10.247, 0.747, 21.958], [5.206, 6.128, 14.17], [9.043, 0.878, 16.991], [7.486, 0.705, 18.729], [10.391, 4.906, 15.652], [3.631, 4.266, 13.824], [10.41, 0.72, 19.876], [7.866, 5.768, 17.353], [6.482, 4.288, 15.508], [5.469, 9.161, 14.608], [6.74, 6.384, 12.618], [7.752, 8.052, 13.766], [9.759, 10.322, 13.72], [0.492, 10.739, 15.677], [1.45, 6.564, 16.255], [5.419, 2.872, 14.159], [9.668, 6.357, 13.982], [2.997, 2.038, 13.011], [10.022, 7.676, 15.69], [4.675, 0.849, 13.922], [2.395, 6.188, 14.306]]}, "run_times": ["melt and quench of 2 cells with the learned potential PET-MAD, 64 runs (164 atoms): 2,354 to 4,982 s each on 4 vCPUs (AMD EPYC, Intel Xeon).", "r²SCAN relaxation in VASP, 128 runs (164 atoms): 1,077 to 14,718 s each on 16 vCPUs (AMD EPYC, Intel Xeon).", "HSE06 single point in VASP, 4 runs (164 atoms): 1,086 to 1,858 s each on 16 vCPUs (AMD EPYC)."]}